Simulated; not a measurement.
{"formula": "V5Si3", "space_group": "I4/mcm", "property": "surface energy and work function", "of": {"face": "(1 1 0)", "terminations": ["2 Si, with 2 V at 0.99 Å beneath it as cut", "2 V, with Si at 0.12 Å beneath it as cut"]}, "method": {"name": "r²SCAN on a slab", "program": "dft", "known_error": "In our r²SCAN tests, work functions were 0.2 eV too low on average and up to 0.7 (37 faces of 16 crystals), and five elements' mean surface energies within 21% of measurement; compounds' are untested."}, "notes": ["The surface stress is rough: in our test on one face of a metal, it went from 0.8 to 1.9 N/m with the mesh and the thickness.", "The cut breaks 38.6 V–Si (2.49 to 2.50 Å) and 25.8 V–V (3.07 to 3.13 Å) bonds per nm², for the two new faces together.", "The slab's two sides differ, so its energy and stress are their means, and any pair of numbers is in the order of the terminations.", "The slab is bare and stoichiometric. A learned potential (PET-OMat) chose its cut and starting positions, from which r²SCAN relaxed it, with its middle held. A reconstruction may have been missed, and no other thickness was tried."], "structure": {"cell": {"a": 9.35, "c": 4.697}, "sites": [["V", "4b", 0, 0.5, 0.25], ["V", "16k", 0.0745, 0.2246, 0], ["Si", "4a", 0, 0, 0.25], ["Si", "8h", 0.1659, 0.6659, 0]], "relaxed_in": "r²SCAN", "starting_structure": "a measured one from the Crystallography Open Database", "slab": {"atoms": 32, "thickness_A": 13.2, "surface_cell": {"a": 4.7, "b": 7.02, "gamma": 70.4}}}, "values": {"mean_surface_energy_J_per_m2": 2.77, "work_function_eV": [4.8, 4.04], "mean_tensile_surface_stress_averaged_over_directions_N_per_m": 2.8, "outer_atoms_move_out_from_slab_middle_A": [{"Si": 0.01}, {"V": -0.12}]}, "ground_state": {"method": "r²SCAN", "program": "dft", "energy_above_hull_meV_per_atom": 0, "magnetic_order": "none"}, "notes_on_the_results": {"notes": ["Another cut of this face gives 2.78 J/m²."]}, "run_times": {"this_property": ["The learned potential PET-OMat, first guess at the structure, which DFT may not use (16 atoms): 10 s on 4 vCPUs (AMD EPYC).", "The learned potential PET-OMat, screening and relaxations of candidate slabs, 4 runs (at most 112 atoms): from 47 s (1 face) to 5.0 min (12 faces) on 16 vCPUs, summing to 7.8 min.", "r²SCAN relaxation in a fixed cell, 4 runs (cell with vacuum): from 2.3 min (48 atoms, 32 k-points, 4 steps) to 6.0 min (48 atoms, 36 k-points, 6 steps) on 16 vCPUs (AMD EPYC), summing to 17 min.", "r²SCAN single point, 8 runs: from 21 s (16 atoms, 1,024 k-points) to 2.7 min (64 atoms, 60 k-points, cell with vacuum) on 16 vCPUs, summing to 12 min.", "Together these used 9.7 vCPU-hours.", "These runs were for 4 cuts of its faces together."]}}